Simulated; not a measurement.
{"formula": "La2MgAl", "space_group": "P4/mmm", "property": "optical response and colour of a metal", "method": {"name": "r²SCAN", "program": "dft", "known_error": "In our tests on 21 metals, its reflectance near 633 nm missed the measured one by 4 percentage points in the median, but by 19 to 28 in copper, TiN and AuAl₂, and in an earlier test by 38 in VN."}, "notes": ["The spectrum is that of independent particles, without local fields or spin–orbit coupling. The free electrons' damping isn't calculated, but taken as 0.1 eV. The transitions between bands are smeared by 0.1 eV, and their lifetimes, which would smooth peaks and dips, are left out.", "A reflectance is a flat surface's at normal incidence, and the colour is that of its mirror reflection in daylight. They and ε are means over polarisations. The film is free-standing and has that mean ε, and the sunlight is AM1.5G. The sphere is far smaller than the wavelength, and a value for a range is a mean over photon energy. The dip is the lowest clear local minimum from 390 to 750 nm, and its place is only rough.", "r²SCAN misplaces the f levels of La, so the transitions from or to them are unreliable.", "The lowest plasmon is taken as the first energy at which ε₁ rises through zero with an ε₂ under 2, or under 5 if that zero is sharp. The strongest peak of energy loss can lie far higher. Over 8 eV ε₁ often grazes zero, so the plasmon can be many eV wide, and another zero could have counted. Its energy hasn't been tested against measurement."], "caution": "The crystal's structure or ground state is in some doubt; see the notes after the results.", "values": {"unscreened_plasma_energy_of_free_electrons_eV": 2.78, "least_unscreened_plasma_energy_over_polarisations_eV": 2.5, "polarisation_of_plasmon_and_onset": "along c", "lowest_plasmon_eV": 11.39, "interband_onset_eV": null, "reflectance_percent": {"450 nm": 58, "550 nm": 62, "633 nm": 59, "650 nm": 59}, "permittivity_at_633_nm": {"ε1": -2.7, "ε2": 25}, "dip_in_reflectance": {"wavelength_nm": 480, "reflectance_percent": 57}, "interband_ε2": {"0.5 eV": 38, "0.75 eV": 34, "1 eV": 43, "1.25 eV": 39, "1.5 eV": 30, "2 eV": 25, "3 eV": 12, "5 eV": 3.6}, "plasmonic_quality_−ε1/ε2_at_633_nm": 0.11, "colour_CIELAB": {"L*": 82, "a*": 0, "b*": 2, "C*": 2}, "sunlight_absorbed_by_an_opaque_piece_percent": 39, "daylight_through_a_10_nm_film_percent": 22, "width_of_hyperbolic_range_eV": 0.0, "absorption_of_a_small_sphere_in_water_um2_per_um3": {"400 to 700 nm": 16, "700 to 1350 nm": 4.3}, "mean_interband_ε2_from_800_to_2500_nm": 38}, "structure": {"cell": {"a": 3.847, "c": 8.009}, "sites": [["La", "2g", 0, 0, 0.2682], ["Mg", "1c", 0.5, 0.5, 0], ["Al", "1d", 0.5, 0.5, 0.5]], "relaxed_in": "r²SCAN", "starting_structure": "a calculated one from the Alexandria database"}, "ground_state": {"method": "r²SCAN", "program": "dft", "energy_above_hull_meV_per_atom": 38, "magnetic_order": "none"}, "notes_on_the_results": {"notes": ["The free electrons' plasma energy is 2.78 eV (2.5 across c and 3.3 along c). The plasmon is given for light polarised along c, where the crystal conducts best. That polarisation's ε₁ first rises through zero at 0.59 eV, but with an ε₂ of 30 that is too damped to count as a plasmon. The lowest zero that is sharp, or has little loss, is the plasmon at 11.39 eV. By axis, the lowest plasmons are: 5.18 eV (a zero at 0.32 eV is too damped) across c and none under 8 eV (a zero at 0.59 eV is too damped) along c.", "Up to 8 eV, the mean ε₂ of the transitions between bands has local peaks of 43 at 1.0 eV and 6.0 at 5.7 eV. For light polarised along c, the ε₂ of the transitions between bands is already over 1 at 0.3 eV, the lowest energy that is looked at, so no onset is given. A clear window, in which it stays under 1 just above the plasmon, is looked for only where the plasmon lies under 5 eV.", "Between 0.5 and 5 eV, a small sphere of it in water absorbs with its most prominent peak at 4.54 eV, where its cross-section for each volume is 127 μm² per μm³ and ε is −2.2 + 2.8i for the polarisation that absorbs most. The sphere's plasmon needs ε₁ near −3.5 and a small ε₂.", "From 1.46 eV to 1.95 eV, ε₁ is negative for one polarisation and positive for another, and that is the widest of several such stretches. But to count as hyperbolic it has to be larger in size than ε₂ in both, and no such range is 0.05 eV wide. Within that stretch it comes nearest at 1.76 eV, where ε is −5.0 + 23i across c and 2.3 + 26i along c.", "The remaining notes are on the crystal's structure and ground state.", "Another structure of this formula, one from the Materials Project in space group Fm-3m, lies 14 meV per atom below the crystal."]}, "run_times": {"this_property": ["r²SCAN single point with independent-particle optics (4 atoms, 486 k-points, 76 bands, k·p interpolation between the k-points): 51 s on 4 vCPUs (AMD EPYC)."]}}